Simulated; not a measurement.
{"formula": "TiPd3Pt4", "space_group": "I4/mmm", "property": "plasma frequency and Fermi velocity", "method": {"name": "r²SCAN", "program": "The DFT code and BoltzTraP2 26.3.1", "known_error": "In our tests on 28 metals, its plasma frequencies missed the measured ones by 13% in the median and were mostly too high, most of all in the magnets Fe and FeSn, at 1.7 and 2.6 times the measured."}, "notes": ["BoltzTraP2 interpolated the bands from 7560 irreducible k-points. The sums over the Fermi surface are at 300 K, without spin–orbit coupling. The plasma frequency is Drude's, unscreened. All electrons are taken to have one mean free path λ, which isn't calculated. Correlations that make electrons heavier are left out."], "values": {"plasma_frequency_eV": 4.15, "rms_fermi_velocity_1e5_m_per_s": 3.03, "resistivity_times_mean_free_path_1e-16_ohm_m2": 11.5, "lowest_plasma_frequency_eV": 2.66, "highest_plasma_frequency_eV": 4.72, "resistivity_times_mean_free_path_along_best_axis_1e-16_ohm_m2": 9.5, "resistivity_times_mean_free_path_along_worst_axis_1e-16_ohm_m2": 20.0}, "structure": {"cell": {"a": 3.913, "c": 15.703}, "sites": [["Ti", "2a", 0, 0, 0], ["Pd", "2b", 0, 0, 0.5], ["Pd", "4e", 0, 0, 0.2523], ["Pt", "8g", 0, 0.5, 0.1206]], "relaxed_in": "r²SCAN", "starting_structure": "a calculated one from the Alexandria database"}, "ground_state": {"method": "r²SCAN", "program": "dft", "energy_above_hull_meV_per_atom": 5, "magnetic_order": "none"}, "notes_on_the_results": {"notes": ["The plasma frequency is 4.72 eV in the ab plane and 2.66 along c, with a root mean square of 4.15. On their own k-mesh, these sums have 1.08 states per eV and atom at the Fermi level.", "The resistivity times λ is 9.50 × 10⁻¹⁶ Ω m² in the ab plane and 20.0 along c, with a harmonic mean of 11.5."]}, "run_times": {"this_property": ["r²SCAN single point with band energies, 2 runs (8 atoms, 400 k-points): 17 s (bands at 65 k-points) and 28 s (bands at 161 k-points) on 4 vCPUs (AMD EPYC).", "r²SCAN single point with band energies, 17 runs (8 atoms, 400 k-points): from 11 s (bands at 320 k-points) to 22 s (bands at 1,080 k-points) on 16 vCPUs (AMD EPYC), summing to 4.7 min.", "BoltzTraP2, band interpolation and Boltzmann transport, 5 runs (8 atoms, 9 bands): from 3 s (65 irreducible k-points) to 51 s (2,669 irreducible k-points) on 4 vCPUs (AMD EPYC), summing to 73 s.", "BoltzTraP2, band interpolation and Boltzmann transport (8 atoms, 9 bands, 7,560 irreducible k-points): 4.5 min on 32 vCPUs (AMD EPYC).", "Together these used 3.8 vCPU-hours."]}}